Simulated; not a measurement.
{"material": "amorphous Al₇₅Hf₁₅Sr₁₀ oxide", "nominal_atomic_percent": {"Al": 29.7, "Hf": 5.94, "O": 60.4, "Sr": 3.96}, "how_its_cells_were_made": "The learned potential PET-MAD-S 1.6 cooled 6 melts of about 101 atoms (starting temperature 3100 to 3600 K) at 68 to 80 K/ps, with its pressure corrected to DFT's, to 45% of their starting temperature, and then to 300 K in a few ps. VASP, in r²SCAN+rVV10 without spin, then relaxed each glass's atoms and volume at 0 K. Springs kept the hot anions from pairing. So fast a quench leaves more disorder than a real glass has, and the composition may really crystallise or unmix.", "cell": "Number 6 of 6. One cell's values scatter about the glass's.", "atoms_in_the_cell": {"Al": 30, "Hf": 6, "O": 61, "Sr": 4}, "structure": {"method": "A learned potential's quench, last relaxed in r²SCAN+rVV10 by our DFT code.", "cubic_cell_side_angstrom": 10.815, "positions_angstrom": {"Al": [[4.36, 9.07, 9.61], [0.52, 6.12, 8.37], [8.87, 1.55, 6.43], [6.47, 8.69, 7.56], [9.49, 9.54, 5.25], [0.35, 6.69, 5.19], [10.1, 7.33, 2.04], [2.04, 2.56, 3.85], [2.99, 8.43, 3.59], [4.34, 4.43, 7.25], [8.26, 5.44, 10.22], [8.46, 5.27, 4.56], [6.02, 3.48, 4.98], [6.39, 3.01, 0.22], [8.91, 1.22, 0.73], [3.48, 4.05, 1.04], [10.43, 1.09, 3.82], [9.15, 7.0, 6.86], [10.59, 0.14, 7.79], [1.03, 2.75, 1.27], [7.07, 3.89, 7.43], [4.96, 9.45, 1.52], [9.48, 4.66, 1.7], [1.23, 5.64, 2.76], [1.94, 9.97, 8.82], [6.76, 0.25, 10.06], [2.21, 4.5, 9.48], [8.08, 9.84, 2.36], [8.08, 2.32, 3.18], [1.54, 10.74, 5.34]], "Hf": [[4.68, 1.95, 2.87], [3.69, 5.58, 4.18], [9.7, 2.92, 9.35], [6.5, 8.24, 4.45], [2.71, 7.12, 0.44], [5.61, 6.22, 9.78]], "O": [[7.45, 6.95, 9.73], [8.64, 4.08, 3.17], [9.1, 6.27, 1.03], [2.93, 3.87, 8.03], [0.72, 1.86, 2.77], [6.95, 10.0, 8.62], [4.98, 3.17, 1.22], [4.69, 0.15, 2.36], [10.18, 8.06, 5.79], [1.72, 6.27, 9.62], [9.24, 10.6, 6.67], [4.7, 7.67, 0.12], [1.09, 1.64, 5.15], [9.04, 0.79, 2.59], [5.75, 4.98, 8.14], [5.23, 3.15, 6.49], [4.49, 7.51, 4.13], [0.25, 10.26, 9.3], [5.11, 7.87, 8.43], [10.4, 6.29, 3.51], [3.32, 8.65, 1.91], [6.66, 4.75, 10.74], [3.63, 10.22, 8.36], [2.72, 9.63, 4.79], [7.83, 10.53, 0.66], [7.6, 7.71, 6.67], [5.65, 9.26, 6.08], [1.85, 4.41, 4.22], [2.12, 3.38, 10.81], [2.55, 8.73, 9.94], [7.53, 6.66, 4.09], [6.42, 8.97, 2.48], [8.09, 9.59, 4.22], [0.97, 7.08, 1.53], [9.17, 4.08, 0.08], [5.29, 10.1, 10.7], [1.91, 7.02, 4.13], [9.86, 7.0, 8.47], [10.29, 1.9, 7.56], [0.42, 4.34, 8.76], [9.16, 1.97, 4.76], [3.79, 5.24, 10.46], [7.34, 4.4, 5.67], [9.69, 5.58, 5.84], [3.92, 5.67, 6.11], [1.31, 10.37, 7.07], [8.57, 1.31, 9.75], [7.61, 2.37, 1.38], [9.46, 8.88, 1.86], [6.5, 2.11, 3.97], [5.04, 4.26, 3.79], [0.02, 10.3, 4.43], [0.39, 4.35, 1.86], [6.02, 1.84, 9.8], [2.98, 5.56, 2.06], [2.8, 2.86, 2.24], [10.54, 1.98, 0.31], [3.56, 1.9, 4.5], [7.49, 2.18, 7.17], [1.2, 6.34, 6.75], [8.37, 4.36, 8.59]], "Sr": [[3.4, 8.04, 6.61], [9.07, 8.76, 10.12], [0.99, 3.69, 6.49], [5.31, 0.86, 7.25]]}}, "density": {"method": "The volume that VASP's r²SCAN+rVV10 gave after the learned potential's quench.", "known_error": "It was 4% from the measured density (root mean square) in 45 oxide glasses and dense films.", "g_per_cm3": 4.21}, "thermal_conductivity": {"method": "Calculated by the harmonic theory of Allen and Feldman, in r²SCAN+rVV10 without spin, by our plane-wave PAW DFT code. That relaxed the cell's atoms again at its volume, to 0.003 eV/Å, and found its force constants by perturbation theory, at 500 eV and Γ. They were interpolated to 4×4×4 wavevectors, with the long-ranged forces of the Born charges. A mode's diffusivity sums its couplings to the others by the heat flux, and we gave that sum's delta function a Gaussian's standard deviation of 1.4 meV, which is four spacings of the lower half of the modes. The modes have Bose–Einstein statistics, and the structure is frozen at every temperature. Anharmonicity, the long free paths of sound waves, any electrons' heat and a film's interfaces are left out.", "known_error": "It usually reads low, and it failed its check on films. For about 55 bulk oxide glasses at room temperature, it gave a median 0.8 of the measured value, and 0.65 to 1.1 for eight in ten. About a quarter of those were measured as diffusivities, which we multiplied by our own heat capacities. For 19 oxide and nitride films the median was 0.8 too, but that range was 0.5 to 1.6, and it predicted the changes between one laboratory's films no better than assuming none. In–Zn and In–Ga–Zn oxides read 0.45 to 0.75, and no oxide of Hf or Zr could be checked. Other temperatures are nearly unchecked, and the cold values can be much lower still, as Si₃N₄'s was at 100 K.", "at_300_k_w_per_m_k": 0.89, "along_x_y_and_z_at_300_k_w_per_m_k": [0.931, 0.777, 0.962], "by_temperature_w_per_m_k": {"100 K": 0.367, "150 K": 0.552, "200 K": 0.698, "250 K": 0.808, "300 K": 0.89, "400 K": 0.997, "500 K": 1.06, "600 K": 1.1}}, "dielectric_response": {"method": "Perturbation theory in r²SCAN+rVV10 by our DFT code, on a shifted 2×2×2 mesh, with the ions' part from the harmonic modes at Γ. One soft mode can dominate that part in a cell.", "known_error": "These weren't themselves checked against measurements. In 356 oxide cells both constants were a median 2% above those of a method in VASP, whose static constant erred by about 25% against measured oxides. That one was 1.6 to 1.8 times too high for five of nine films with much La or Zr, and only 0.4 to 0.6 of the four highest measured constants, those of Nb₂O₅, SrTa₂O₆, LaLuO₃ and a bismuth borate.", "electronic_dielectric_constant": 2.92, "static_dielectric_constant": 9.87, "mean_born_charges_e": {"Al": 2.72, "Hf": 4.39, "O": -1.93, "Sr": 2.49}}, "run_times": ["r²SCAN+rVV10 relaxation, perturbation theory with a field and Allen–Feldman sums in our DFT code (101 atoms): 436 s on 16 vCPUs (AMD EPYC)."]}